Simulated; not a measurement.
{"formula": "ScTaRuIr", "space_group": "F-43m", "property": "magnetic ground state among collinear orders", "method": {"name": "r²SCAN", "program": "dft", "known_error": "On metals with no moment on V to Ni or in an f shell in our tests, it told rightly whether a magnet has a net moment or is an antiferromagnet in 4 of 7, gave moments to 7 of 18 that have no magnetic order, and made weak magnets' moments several times too large. Its competing phases and elements may have used any of our builds. Put on one zero, their energies agreed within 0.13 meV per atom in nine of ten, but about one magnetic run in fifty ended in another state."}, "notes": ["The moments are spins alone, and a site's is that within a sphere whose radius is about 0.4 of its atom's shortest bond.", "The values with spin–orbit coupling rest on a further run, with no atom moved and the spins started along c. All the others leave it out.", "The polarisation is averaged over about 0.1 eV.", "The magnetic orders were compared without spin–orbit coupling, which is strong on Ru, and can change which is lowest."], "caution": "Some of these results are doubtful; see the notes after them.", "structure": {"cell": {"a": 6.365}, "sites": [["Sc", "4a", 0, 0, 0], ["Ta", "4b", 0.5, 0.5, 0.5], ["Ru", "4c", 0.25, 0.25, 0.25], ["Ir", "4d", 0.75, 0.75, 0.75]], "relaxed_in": "r²SCAN", "starting_structure": "a calculated one from the Alexandria database"}, "values": {"magnetic_order": "ferromagnetic", "kind_of_order_is_decided_in_this_method": false, "net_moment_μB_per_formula_unit": 0.58, "magnetisation_T": 0.11, "site_moments_μB": {"Sc": -0.04, "Ru": 0.47, "Ir": 0.24}, "spin_polarisation_at_fermi_level_percent": 52, "with_spin_orbit": {"sizes_of_spin_moments_μB": {"Ru": 0.46, "Ir": 0.22}, "net_spin_moment_μB_per_formula_unit": 0.55}, "without_it_on_the_same_k_points": {"sizes_of_spin_moments_μB": {"Ru": 0.46, "Ir": 0.24}, "net_spin_moment_μB_per_formula_unit": 0.57}, "list_of_orders": [{"order": "parallel spins", "energy_meV_per_magnetic_atom": 0}, {"order": "spins opposed in 2/3 of the Ru–Ru pairs at 4.50 Å (0.1 μB on Ir)", "energy_meV_per_magnetic_atom": 2.7}, {"order": "no moments", "energy_meV_per_magnetic_atom": 7.6}]}, "ground_state": {"method": "r²SCAN", "program": "dft", "energy_above_hull_meV_per_atom": 88}, "notes_on_the_results": {"notes": ["By their coarse meshes of k-points, the list's energies can be several meV off.", "The magnetic order is undecided, since the lowest states are too close to rank with confidence. One of them has opposed spins and no net moment, and the values are for another. DFT often gives a metal weak moments that the real one lacks, so this one's may not be real.", "This is the lowest state found from nine collinear starts. The list's distances and energies, per Ru or Ir atom, are from rougher runs with fewer k-points, on the structure relaxed from parallel spins. With the full k-points, and relaxed only where that promised a gain, the best other state lies 3.9 meV per Ru or Ir atom higher."]}}